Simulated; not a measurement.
{"formula": "MgTiPd2Ga2", "space_group": "P-3m1", "property": "orbital make-up of the electronic states", "method": {"name": "r²SCAN, with Löwdin's projections of the states", "program": "our DFT code", "known_error": "In our tests on 61 crystals, our DFT code and VASP agreed within 0.05 eV on a centre and 1 point on a share nine times in ten, but another choice of orbitals often changes a share by 10 to 60% of itself, and typically moves a centre by 0.1 eV, or by 0.3 for an early metal's d and 0.7 for a metal's p."}, "notes": ["Our DFT code projects the states on free atoms' orbitals, made orthogonal by Löwdin's method, and our own script averages over energy, so counts and shares are approximate.", "A shell's centre is the mean energy of the middle 80% of its filled states, over all its element's atoms, and its marks are the means around their 10% and 90% points. Its count includes its share of the bonds, so a formally empty shell has one too.", "Energies are from the Fermi level, and states are counted down to −12 eV, or −17 for Ti 3d, Ga 4s and Ga 4p. A shell may have gaps between its marks, so its centre is a mean and needn't be a level. Weight in a distant band can pull a mark far out, and the centre too.", "Densities of states are of both spins, and are converged to about 5%, except beside narrow peaks and in dips. Those at the Fermi level are averaged over about 0.1 eV, so beside a steep edge they take in its tail.", "The rest of the states lies in shells that aren't named, such as most elements' outer s, or in no orbital, as between the atoms. Most metals' empty p shells aren't projected on, so their neighbours' counts and shares take in part of that weight."], "values": {"filled_shells": {"Ti 3d": {"electrons_per_atom": 2.9, "centre_eV": -1.71, "lower_mark_eV": -5.1, "upper_mark_eV": -0.2}, "Pd 4d": {"electrons_per_atom": 9.3, "centre_eV": -3.62, "lower_mark_eV": -5.0, "upper_mark_eV": -2.1}, "Ga 4s": {"electrons_per_atom": 1.3, "centre_eV": -6.79, "lower_mark_eV": -8.6, "upper_mark_eV": -1.8}, "Ga 4p": {"electrons_per_atom": 2.6, "centre_eV": -2.96, "lower_mark_eV": -5.8, "upper_mark_eV": -0.5}}, "states_at_the_fermi_level_per_eV_per_atom": 0.6, "mean_states_per_eV_per_atom_in_ranges_from_the_fermi_level": {"−1.5 to 0 eV": 0.54, "−0.3 to 0 eV": 0.56, "0 to 0.3 eV": 0.56, "0 to 1.5 eV": 0.67}, "shares_at_the_fermi_level_percent": {"Ti 3d": 50, "Ga 4p": 25, "Pd 4d": 17, "Ga 4s": 2, "the rest": 7}, "states_at_the_fermi_level_per_eV_per_atom_of_its_element": {"Ti 3d": 1.8, "Pd 4d": 0.3, "Ga 4s": 0.031, "Ga 4p": 0.44}}, "structure": {"cell": {"a": 4.342, "c": 5.853}, "sites": [["Mg", "1a", 0, 0, 0], ["Ti", "1b", 0, 0, 0.5], ["Pd", "2d", "1/3", "2/3", 0.2595], ["Ga", "2d", "1/3", "2/3", 0.7276]], "relaxed_in": "r²SCAN", "starting_structure": "a calculated one from the Alexandria database"}, "ground_state": {"method": "r²SCAN", "program": "our DFT code", "energy_above_hull_meV_per_atom": 59, "magnetic_order": "none"}, "notes_on_the_results": {"notes": ["Within 1.5 eV of the Fermi level the density of states, per eV and atom and averaged over about 0.1 eV, is highest (0.97) at +1.05 eV. Within 1.5 eV of the Fermi level it is lowest (0.44) at −1.05 eV."]}, "run_times": {"this_property": ["Our DFT code, r²SCAN single point with density of states (6 atoms, 600 k-points, 3,564-point k-mesh for the density of states): 12 s on 16 vCPUs (AMD EPYC)."]}}